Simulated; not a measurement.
{"property": "migration barrier of a dopant or an impurity", "host": "Al", "host_structure": "fcc", "guest": "Mo", "defect": "Mo on a site of Al, paired with a vacancy of Al", "definition": "The highest point of the lowest path that was found on which the guest can travel without end in at least one direction, counted from the defect's lowest form (a form is a relaxed local minimum). As for diffusion in equilibrium, the path needn't pass through that form, though a guest that starts there has to get out of it first. Only paths on which the vacancy stays within 4.0 Å of the guest's site count, so the path has any way that the vacancy needs round the guest as well as their exchange. It leaves out the energy to form the vacancy.", "method": "Plane-wave PAW DFT in our DFT code, on the host's r²SCAN lattice, with the supercell fixed and all atoms free. Forms were relaxed from many starts and joined by climbing-image elastic bands, in r²SCAN at 420 eV, in 108 sites with 3×3×3 k-points. In all it took 15 relaxations and 15 bands in r²SCAN. r²SCAN's barrier is from single points on the deciding structures, at 520 eV with 6×6×6 k-points. It has no spin polarisation. There is no zero-point, thermal, spin–orbit or added dispersion term.", "known_errors": "r²SCAN missed 10 measured activation energies of solutes in Cu and Al by 0.23 eV on average (at worst 0.56 too low). No other host was checked. The search can miss a lower form or path. A second one, with other random starts and twice the effort, moved 3 of 97 barriers by over 0.1 eV. VASP, on the same structures, came within 0.02 eV of 18 r²SCAN barriers of closed-shell defects in hosts with a gap, on average, and 0.11 at worst.", "migration_barrier_eV": {"r2SCAN": 2.5}, "r2SCAN_barrier_is_for_travel": "in all three dimensions", "highest_hop_in_which_the_guest_moves": {"top_over_the_lowest_form_eV": {"r2SCAN": 2.5}, "top_over_its_own_lower_end_in_r2SCAN_as_relaxed_eV": 2.25}, "diffusion_by_thermal_vacancies": {"about": "The activation energy is the formation energy, less the binding (positive if they attract), plus the migration barrier, all in r²SCAN.", "r2SCAN_vacancy_formation_eV": 0.79, "r2SCAN_binding_of_the_lowest_pair_eV": 0.1, "r2SCAN_activation_energy_eV": 3.19}, "directions": {"about": "These are r²SCAN's as relaxed, and those by extent count from form A. Directions and planes are in the conventional cell, and stand for their equivalents, which together may span more dimensions than one path does. All but the lowest had a lighter search, and so are upper bounds.", "r2SCAN_barriers_by_extent_of_travel_eV": {"in all three dimensions": 2.59}}, "path": {"about": "Structures and energies here are r²SCAN's as relaxed, before the final single points, and energies count from form A. A letter stands for all of a form's copies by symmetry, and a hop may be taken either way. Up to five of the lowest forms are listed, with those on the path. Other atoms than those named may lie well off their sites.", "forms": {"A": {"r2SCAN_energy_eV": 0.0, "is": "Mo on a site of Al, with a site of Al empty 4.0 Å from its own. Nearest to the guest are 12 Al at 2.76 to 2.79 Å."}, "B": {"r2SCAN_energy_eV": 0.34, "is": "Mo on a site of Al, with a site of Al empty 2.8 Å from its own. Nearest to the guest are 11 Al at 2.69 to 2.77 Å."}}, "hops": [{"hop": 1, "between": ["B", "A"], "largest_moves": "Al by 2.8 Å", "r2SCAN_energies_along_it_eV": [0.34, 0.51, 0.81, 1.03, 0.89, 0.57, 0.13, 0.0]}, {"hop": 2, "between": ["B", "B"], "largest_moves": "Mo by 3.0 Å", "r2SCAN_energies_along_it_eV": [0.34, 0.68, 1.94, 2.59, 2.16, 1.26, 0.55, 0.34], "is_the_highest": true}], "a_sequence_of_hops_that_repeats": [1, 2, 1], "at_the_highest_saddle": "Nearest to the guest are 4 Al at 2.57 to 2.58 Å and 4 Al at 2.93 Å."}, "r2SCAN_as_relaxed_by_sites_in_the_supercell_eV": {"108": 2.59}, "structures": {"about": "The cells are the host's r²SCAN ones. The atoms are those within 4.5 Å of the guest, in Å from it, as r²SCAN relaxed them. The saddle needn't lie beside the lowest form.", "space_group": "Fm-3m (225)", "conventional_cell_ang": [[3.992, 0.0, 0.0], [0.0, 3.992, 0.0], [0.0, 0.0, 3.992]], "supercell_ang": [[0.0, 0.0, 11.975], [11.975, 0.0, 0.0], [0.0, 11.975, 0.0]], "lowest_form": ["Mo 0.00 0.00 0.00", "Al -1.94 -1.95 0.00", "Al -1.94 0.00 1.95", "Al -1.94 0.00 -1.95", "Al -1.94 1.96 0.00", "Al 0.03 -1.96 -1.96", "Al 0.03 -1.96 1.96", "Al 0.03 1.96 1.96", "Al 0.03 1.96 -1.96", "Al 1.99 -1.95 0.00", "Al 1.99 0.00 1.95", "Al 1.99 0.00 -1.96", "Al 1.99 1.96 0.00", "Al 0.03 -4.01 0.00", "Al 0.03 0.00 4.01", "Al 0.03 0.00 -4.01", "Al 0.03 4.01 0.00", "Al 4.06 0.00 0.00"], "highest_saddle": ["Mo 0.00 0.00 0.00", "Al -0.99 0.99 -2.16", "Al -0.99 0.99 2.16", "Al 0.99 -0.99 -2.16", "Al 0.99 -0.99 2.16", "Al -0.87 2.79 0.00", "Al -2.79 0.87 0.00", "Al 2.80 -0.87 0.00", "Al 0.87 -2.80 0.00", "Al 1.02 2.94 -1.98", "Al 1.02 2.94 1.98", "Al -2.94 -1.02 -1.98", "Al -2.94 -1.02 1.98", "Al -1.01 -2.95 1.98", "Al -1.01 -2.95 -1.98", "Al 2.95 1.01 1.98", "Al 2.95 1.01 -1.98", "Al -2.98 -2.99 0.00", "Al 2.99 2.98 0.00", "Al -1.01 -1.02 4.07", "Al 1.02 1.01 4.07", "Al -1.01 -1.02 -4.07", "Al 1.02 1.01 -4.07"]}, "warnings_in_any_run_including_those_set_aside": {"cutoff_below_recommended": "The cutoff of 420 eV is below the recommended 500 eV."}, "run_times": ["a stretch of the search, which is many r²SCAN relaxations and elastic bands, in our DFT code, 2 runs (107 atoms): 4,927 to 6,813 s each on 16 vCPUs (AMD EPYC).", "r²SCAN single point, at the higher cutoff and on the finer mesh, in our DFT code, 2 runs (107 atoms): 356 to 510 s each on 16 vCPUs (AMD EPYC).", "r²SCAN relaxation and single point of a cell without the pair, in our DFT code, 3 runs (107 to 108 atoms): 474 to 530 s each on 16 vCPUs (AMD EPYC)."]}